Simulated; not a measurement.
{"formula": "Cr2TiO5", "space_group": "Cmcm", "property": "effective masses", "method": {"name": "r²SCAN+U without spin–orbit coupling or phonons, as the bare bands' conductivity masses, averaged over each edge's carriers at 300 K", "program": "The DFT code and BoltzTraP2 26.3.1", "known_error": "We have no test on magnets, whose masses depend strongly on the functional and the U."}, "notes": ["A carrier's mass is the harmonic mean over directions.", "The distance to the next band is the least at one k-point, among the states within 0.1 eV of the edge.", "A density-of-states mass is that of one band with both spins which would hold as many carriers.", "The moments are held in their order, which a real crystal may have lost at 300 K. Another order, even of nearly the same energy, can halve or double a heavy mass.", "These masses can depend strongly on the U, and with the same U two codes differed by a quarter in one of our tests. Real carriers in such a crystal may hop as small polarons, which are left out.", "Coordinates of k are in the reciprocal axes of the conventional cell.", "The remaining notes are on the crystal's structure and ground state.", "In our tests on oxides, the gap in r²SCAN with a U missed measured ones by 0.5 eV on average, and was about as often too wide as too narrow.", "r²SCAN+U can choose the wrong magnetic order, or give one to a crystal that really has none."], "caution": "Some of these results are doubtful; see the notes after them.", "structure": {"cell": {"a": 3.831, "b": 9.549, "c": 9.668}, "sites": [["Cr", "8f", 0, 0.1431, 0.0583], ["Ti", "4c", 0, 0.8094, 0.25], ["O", "4c", 0, 0.2436, 0.25], ["O", "8f", 0, 0.0501, 0.6199], ["O", "8f", 0, 0.314, 0.5685]], "relaxed_in": "r²SCAN+U (U = 1 eV on Cr and 1.4 eV on Ti)", "starting_structure": "a calculated one from the Open Quantum Materials Database"}, "values": {"electron_mass_mₑ": 2.4, "electron_masses_by_direction_mₑ": {"along a": 1.2, "along c": 2.8, "along b": 15}, "electron_density_of_states_mass_mₑ": 2.1, "effective_density_of_conduction_states_at_300_K_per_cm3": 7.7e+19, "conduction_bottom_at": "zone-boundary point k = (0, 1, 0)", "distance_to_the_next_conduction_band_of_its_spin_eV": 0.06, "distance_to_the_conduction_bottom_of_the_other_spin_eV": 0.08, "hole_mass_mₑ": 1.2, "hole_masses_by_direction_mₑ": {"along a": 0.52, "along b": 2.8, "along c": 4.1}, "hole_density_of_states_mass_mₑ": 1.1, "effective_density_of_valence_states_at_300_K_per_cm3": 2.8e+19, "valence_top_at": "zone-boundary point k = (0, 1, 0)", "distance_to_the_next_valence_band_of_its_spin_eV": 0.03, "distance_to_the_valence_top_of_the_other_spin_eV": 1.97}, "ground_state": {"method": "r²SCAN+U", "program": "dft", "energy_above_hull_meV_per_atom": 43, "magnetic_order": "ferromagnetic"}, "notes_on_the_results": {"notes": ["HSE06 puts a band edge in another valley, so the masses may differ from these.", "The remaining notes are on the crystal's structure and ground state.", "The gap depends on the magnetic order: on the k-points of the final runs in r²SCAN+U, an order with opposed spins at +3.7 meV per Cr has a gap about 0.3 eV wider than the given order's."]}, "run_times": {"this_property": ["r²SCAN+U single point with band energies, 5 runs (16 atoms, 240 k-points, spin-polarised): from 15 s (bands at 68 k-points) to 30 s (bands at 320 k-points) on 16 vCPUs (AMD EPYC), summing to 2.1 min.", "BoltzTraP2, band interpolation and Boltzmann transport (16 atoms, 13 bands, 563 irreducible k-points): 9 s on 4 vCPUs (AMD EPYC).", "Together these used 34 vCPU-minutes."]}}